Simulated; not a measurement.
{"formula": "K2Y2NpSe6", "space_group": "C2/m", "property": "effective masses", "method": {"name": "r²SCAN+rVV10 without spin–orbit coupling or phonons, as the bare bands' conductivity masses, averaged over each edge's carriers at 300 K", "program": "The DFT code and BoltzTraP2 26.3.1"}, "notes": ["A carrier's mass is the harmonic mean over directions.", "The distance to the next band is the least at one k-point, among the states within 0.1 eV of the edge.", "The moments are held in their order, which a real crystal may have lost at 300 K. Another order, even of nearly the same energy, can halve or double a heavy mass.", "Values are capped at 50 mₑ. A heavier mass is only rough, and the interpolation's noise can make it far too light.", "In reality an actinide's 5f bands are much changed by spin–orbit coupling and by correlation, which are left out, so the figures for any edge that is made of them are only a rough guide.", "The remaining notes are on the crystal's structure and ground state.", "A partly filled 5f shell has several states in r²SCAN, and a calculation can end in one that is up to 0.1 eV per atom above the lowest, with another gap and another ranking of the magnetic orders.", "The ground state's moments on neptunium are the spins alone, without the orbital moments that spin–orbit coupling brings. The real moments on neptunium, and their order, may be quite different, or they may vanish.", "r²SCAN puts the filled 5f levels of neptunium too high and the empty ones too low, so the real gap may be much wider than r²SCAN's.", "With spin–orbit coupling a gap in r²SCAN+rVV10 is usually too narrow, so it needn't be nearer the real one than the gap without.", "r²SCAN+rVV10 can choose the wrong magnetic order, or give one to a crystal that really has none."], "caution": "Some of these results are doubtful; see the notes after them.", "values": {"electron_mass_mₑ": 4.9, "electron_masses_by_direction_mₑ": {"along b": 2.3, "along a": 5.7, "normal to the ab plane": "over 50"}, "electron_density_of_states_mass_mₑ": 6.4, "effective_density_of_conduction_states_at_300_K_per_cm3": 4.1e+20, "distance_to_the_next_conduction_band_of_its_spin_eV": 0.0, "hole_mass_mₑ": 6.9, "hole_masses_by_direction_mₑ": {"along a": 3.0, "along b": 11, "normal to the ab plane": "over 50"}, "hole_density_of_states_mass_mₑ": 9.1, "effective_density_of_valence_states_at_300_K_per_cm3": 6.9e+20, "distance_to_the_next_valence_band_of_its_spin_eV": 0.0}, "structure": {"cell": {"a": 7.175, "b": 12.411, "c": 8.04, "beta": 107.49}, "sites": [["K", "4g", 0, 0.1684, 0], ["Y", "4h", 0, 0.3335, 0.5], ["Np", "2c", 0, 0, 0.5], ["Se", "4i", 0.2602, 0, 0.296], ["Se", "8j", 0.2335, 0.1647, 0.7044]], "relaxed_in": "r²SCAN+rVV10", "starting_structure": "a calculated one from the Alexandria database"}, "ground_state": {"method": "r²SCAN+rVV10", "program": "dft", "energy_above_hull_meV_per_atom": 22, "magnetic_order": "antiferromagnetic"}, "notes_on_the_results": {"notes": ["Electrons: 2.32 mₑ along b, 5.66 along a and 140 normal to the ab plane, with a harmonic mean of 4.88. Their density-of-states mass, with all bands and valleys, is 6.43 mₑ. At the edge's own wavevector, the next band of its spin lies 0.05 eV higher. Among the states within 0.1 eV of the edge, that vertical distance falls to zero.", "Holes: 2.99 mₑ along a, 10.6 along b and 150 normal to the ab plane, with a harmonic mean of 6.90. Their density-of-states mass, with all bands and valleys, is 9.08 mₑ. At the edge's own wavevector, the next band of its spin lies 0.06 eV lower. Among the states within 0.1 eV of the edge, that vertical distance falls to zero.", "HSE06 puts a band edge in another valley, so the masses may differ from these.", "The gap of these bands, 1.48 eV, is well under HSE06's, 2.47, so their edges may be other states than the real ones, or have other shapes.", "The magnetic cell is twice as large as the crystal's primitive cell. That folds the bands, so the next band can be the same one, brought from another wavevector.", "The remaining notes are on the crystal's structure and ground state.", "The ground state's band edges weren't searched for again with spin–orbit coupling, so its gap with that may be too wide."], "on_the_method": {"known_error": "We have no test on magnets or on bands as narrow as its electrons' and holes', whose masses depend strongly on the functional, and whose real carriers often hop as small polarons."}}, "run_times": {"this_property": ["r²SCAN+rVV10 single point with band energies, 6 runs (22 atoms, 64 k-points, spin-polarised): from 92 s (bands at 1 k-point) to 10 min (bands at 251 k-points) on 16 vCPUs, summing to 35 min.", "BoltzTraP2, band interpolation and Boltzmann transport (22 atoms, 22 bands, 455 irreducible k-points): 8 s on 4 vCPUs (AMD EPYC).", "Together these used 9.3 vCPU-hours."]}}